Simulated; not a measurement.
{"formula": "BaBiAuTe3", "space_group": "P2_1/m", "property": "relaxed structure and formation energy", "method": {"name": "r²SCAN+rVV10", "program": "dft", "known_error": "On compounds with a large volume per atom in our tests, it missed measured formation enthalpies by 0.06 eV per atom and volumes by 1.7% on average. Its competing phases and elements may have used any of our builds. Put on one zero, their energies agreed within 0.13 meV per atom in nine of ten, but about one magnetic run in fifty ended in another state."}, "notes": ["The hull is built from a list of measured and predicted phases of these elements, in the same method. Most of those were relaxed by a learned potential and then loosely by DFT, which in a few left the potential's cell as it was.", "In our tests the cohesive energies of 22 transition metals missed by 0.4 eV per atom on average, and a compound carries its elements' errors in proportion.", "Without spin–orbit coupling, which lowers free atoms of Tl, Pb, Bi and Po, the cohesive energy is too high.", "A label such as Te1 counts that element's sites, in the structure's order.", "The formation energy is relative to bcc Ba, rhombohedral Bi, fcc Au and trigonal Te.", "Our list of phases has no other structure of this formula, so none was compared.", "Without spin–orbit coupling, the gap in r²SCAN+rVV10 of a compound of Pb, Bi or Po can be far wider than the real one, as it is in PbTe and Bi₂Te₃.", "With spin–orbit coupling a gap in r²SCAN+rVV10 is usually too narrow, so it needn't be nearer the real one than the gap without."], "caution": "Some of these results are doubtful; see the notes after them.", "values": {"formation_energy_eV_per_atom": -0.79, "energy_above_hull_meV_per_atom": 49, "cohesive_energy_eV_per_atom": 3.47, "band_gap_eV": 0.65, "gap_is_direct": false, "least_direct_gap_eV": 0.74, "density_g_per_cm3": 7.57, "volume_Å3_per_atom": 33.86, "magnetic_order": "none", "formation_energy_with_spin_orbit_eV_per_atom": -0.741, "band_gap_with_spin_orbit_eV": 0.0, "states_at_fermi_level_with_spin_orbit_per_eV_per_atom": null, "dimensions_of_bonding": 3, "is_polar": false, "nearest_neighbours_Å": {"Au–Au": 2.87, "Au–Te": 2.89, "Bi–Te": 3.1, "Ba–Te": 3.48}, "neighbours": {"Ba": "7 Te at 3.48 to 3.71 Å and 1 Au at 3.51 Å", "Bi": "6 Te at 3.10 to 3.15 Å [BiTe₆ octahedron]", "Au": "2 Au at 2.87 Å, 4 Te (3 at 2.89 and 1 at 2.91 Å) and 1 Ba at 3.51 Å [AuTe₄ tetrahedron, angles 102 to 120°]", "Te1": "1 Au at 2.91 Å, 2 Bi at 3.12 Å and 3 Ba (2 at 3.51 and 1 at 3.71 Å)", "Te2": "3 Bi (1 at 3.10 and 2 at 3.15 Å) and 2 Ba at 3.55 Å", "Te3": "3 Au at 2.89 Å, 1 Bi at 3.14 Å and 2 Ba at 3.48 Å"}, "shortest_distances_of_other_pairs_Å": {"Bi–Au": 3.98}, "lowest_mixture_of_other_formulas": [{"formula": "BaBiTe3", "space_group": "P2_12_12_1", "share_of_atoms": 0.833, "formation_energy_eV_per_atom": -1.007, "structure_is_from": "OQMD"}, {"formula": "Au", "share_of_atoms": 0.167}], "energy_above_that_mixture_meV_per_atom": 49}, "structure": {"cell": {"a": 9.251, "b": 4.527, "c": 9.93, "beta": 102.3}, "sites": [["Ba", "2e", 0.1745, 0.25, 0.2578], ["Bi", "2e", 0.665, 0.25, 0.1468], ["Au", "2e", 0.0687, 0.25, 0.5772], ["Te", "2e", 0.1093, 0.25, 0.8765], ["Te", "2e", 0.5643, 0.25, 0.8288], ["Te", "2e", 0.7533, 0.25, 0.4698]], "relaxed_in": "r²SCAN+rVV10", "before_relaxation": {"source": "a calculated one from the Alexandria database", "space_group": "P2_1/m", "cell": {"a": 9.401, "b": 4.583, "c": 10.05, "beta": 101.79}, "sites": [["Ba", "2e", 0.1703, 0.25, 0.2581], ["Bi", "2e", 0.6632, 0.25, 0.1474], ["Au", "2e", 0.0701, 0.25, 0.5796], ["Te", "2e", 0.1128, 0.25, 0.8772], ["Te", "2e", 0.5664, 0.25, 0.8323], ["Te", "2e", 0.7564, 0.25, 0.4709]]}}, "notes_on_the_results": {"notes": ["DFT reaches this structure both by itself and after a learned potential has taken the relaxation's first steps. No distortion of lower symmetry was looked for, except any that an order of spins or orbitals brings, so the crystal may be unstable against one.", "The values with spin–orbit coupling rest on a further run, with no atom moved. All the others leave it out. In our tests on four compounds of Pb, formation energies lay 0.12 eV per atom below measured enthalpies on average without the coupling, and 0.03 below with it. Its states at the Fermi level have no value with spin–orbit coupling, since the mesh of k-points doesn't resolve so few.", "With a gap as narrow as this crystal's, r²SCAN+rVV10 can put the wrong valley lowest, as it does in Ge.", "Through its 7 Te, Ba shares faces with 2 Ba, edges with 2 Ba, 4 Bi and 3 Au, and corners with 6 Bi and 3 Au. Through its 6 Te, Bi shares edges with 4 Ba, 4 Bi and 2 Au, and corners with 6 Ba and 1 Au. Through its 4 Te, Au shares edges with 3 Ba, 2 Bi and 2 Au, and corners with 3 Ba, 1 Bi and 2 Au (Au–Te–Au 103°).", "No moments survive from a start with parallel spins.", "The band gap is indirect, from the zone-boundary point k = (0, 0, 0.5) to the zone-boundary point k = (0.5, 0, 0). The least direct gap lies at the zone-boundary point k = (0.5, 0, 0). Here k is in the reciprocal axes of the conventional cell.", "With spin–orbit coupling any gap is at most 0.02 eV."]}, "run_times": {"relaxation_and_ground_state": ["The learned potential PET-MAD, first guess at the structure, which DFT may not use (12 atoms): 44 s on 4 vCPUs (AMD EPYC).", "r²SCAN+rVV10 single point, 3 runs (12 atoms): from 16 s (36 k-points) to 29 s (24 k-points, spin-polarised) on 4 vCPUs (AMD EPYC), summing to 71 s.", "r²SCAN+rVV10 single point, 3 runs (12 atoms, 96 k-points): 15 to 21 s each on 16 vCPUs, summing to 51 s.", "r²SCAN+rVV10 relaxation, 2 runs (12 atoms): 11 s (24 k-points, 5 steps) and 27 s (90 k-points, 10 steps) on 16 vCPUs (AMD EPYC).", "r²SCAN+rVV10 single point with band energies, 2 runs (12 atoms, 60 k-points): 13 s (bands at 39 k-points) and 24 s (bands at 126 k-points) on 16 vCPUs (AMD EPYC).", "r²SCAN+rVV10+SOC single point with band energies (12 atoms, 36 k-points, bands at 14 k-points): 22 s on 16 vCPUs (AMD EPYC).", "r²SCAN+rVV10+SOC single point with density of states (12 atoms, 48 k-points, 384-point k-mesh for the density of states): 6.5 min on 16 vCPUs (AMD EPYC).", "Together these used 2.5 vCPU-hours."]}}